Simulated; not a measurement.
{"material": "amorphous SiO₂/largely crystalline HfO₂ with an oxide layer of 75% Sc and 25% Be", "family": "dipole layers between amorphous silica and largely crystalline hafnia", "design": {"dopant": "Be", "codopant": "Sc", "share": 75}, "added_cations_1e14_per_cm2": {"Be": 1.81, "Sc": 5.44}, "method": "Learned potentials made this structure. NEP89 quenched the two films, and PET-MAD relaxed them, and then, with every mass set to 25 u, melted the middle of the stack at 5000 K, held it at 3200 K for 4.5 ps, cooled it to 1400 K in 9 ps and then to 100 K, and relaxed it. r²SCAN at 500 eV (PAW, Γ point, dipole correction) then relaxed it for up to 12 steps, towards 0.12 eV/Å. Atoms tagged 0 stayed where the potentials put them, and those tagged 2 moved as one body. The undoped stacks' and crystalline oxides' values were calculated beforehand in the DFT code, with the same PAW files. A threshold shift is the vacuum step of a blank, which is the same stack with a layer of HfO₂, less this stack's.", "check_against_measurements": "This method missed its check: for six elements, differences between mean shifts were 0.32 V off, where 0.25 was allowed and predicting no change gives 0.44. That supports a large change's direction, and not its size. The other quantities are unchecked. No measured shift was compared for Be. Measured with Sc alone, in other stacks: −0.05 V for a whole film of its oxide, with fixed charge taken out (Adachi et al., ECS Transactions 11(4), 157, 2007).", "limits": "There is no silicon channel, gate metal or fixed charge, and the layer was put at the interface by hand. The potentials have no explicit long-range electrostatics. PET-MAD's energies favour large dipoles more than r²SCAN's do, so it probably exaggerates differences between layers. The slab's free faces can set its gap. The melt's height is fixed by an assumed volume for each oxide, which the added thickness mostly repeats.", "note": "This is one small glass. Its step scatters from glass to glass by 0.6 to 1.2 V, depending on the layer, so only the mean of many is a prediction. A state's shares are as the DFT code divides it among the atoms, and another division would give other shares.", "zero_of_the_shifts": "The blank only adds HfO₂ to HfO₂, which should shift nothing, yet its vacuum step lies 0.26 ± 0.05 V from that of the stack with no layer, for an unknown cause. So the zero of these shifts is unsure by about that much, and those from the blank were mostly more negative than the measured ones. This layer's mean shift is negative from the blank and positive from the stack with no layer, so the calculation doesn't show which way it moves a threshold.", "threshold_shift_of_all_cells_V": {"mean": -0.103, "standard_error": 0.061, "cells": 128, "mean_from_the_stack_with_no_layer": 0.162}, "r2SCAN": {"vacuum_step_hafnia_less_silica_eV": -1.097, "slab_gap_eV": 3.625, "highest_filled_state_shares": {"Si": 0.0, "O": 0.96, "Hf": 0.04, "Be": 0.0, "Sc": 0.0}, "lowest_empty_state_shares": {"Si": 0.01, "O": 0.17, "Hf": 0.04, "Be": 0.0, "Sc": 0.78}, "threshold_shift_V": -0.682, "largest_force_left_eV_per_angstrom": 0.116, "dopants": {"Be": {"effective_coordination_number": 2.93, "oxygen_bond_angstrom": 1.534, "share_of_its_oxygens_on_Si": 0.5, "share_of_its_oxygens_on_Hf": 0.33}, "Sc": {"effective_coordination_number": 4.53, "oxygen_bond_angstrom": 2.065, "share_of_its_oxygens_on_Si": 0.48, "share_of_its_oxygens_on_Hf": 0.57}}, "Si_O_Si_bridges": 38, "oxygens_on_one_Si": 21, "O_O_bonds": 0}, "structure_from_the_learned_potentials": {"cell_angstrom": [10.5, 10.5, 29.0], "elements": "Si O O Si O O O O O O O O O O Si O O O O Si O Si O Si O O O Si O O Si O Si Si O O O O O Si O O Si Si Si Si Si O O O O O O Si Si O O O Si Si Si Si O O O O O O Si Si O O O O O Hf O O Hf Hf O O O Hf Hf O Hf O Hf O O Hf O O O O O O O O O O Hf Hf O Hf O Hf Hf Hf O O Hf O O O O O O O O Hf O O O O O O Hf O O Hf O Hf Hf O Hf O Hf Hf Hf O O O Be Be O O O O O Sc O Sc O Sc O O O O Sc Sc Sc", "tags": "0110000011001011011111110101001001100110111010111110011011000011000001101222211212122212221112222212212111211111211122111211212112221111222121221111111111111111111", "positions_angstrom": [[5.218, 5.362, 8.195], [2.984, 7.742, 11.516], [10.191, 1.988, 9.573], [4.324, 3.213, 6.306], [1.137, 1.319, 6.122], [6.629, 0.207, 6.325], [0.399, 10.289, 8.276], [4.559, 6.758, 7.636], [3.51, 3.705, 14.027], [2.606, 1.466, 12.886], [2.836, 3.386, 5.664], [2.194, 7.564, 6.852], [1.063, 8.115, 9.823], [7.838, 1.337, 8.442], [1.018, 2.96, 9.443], [8.875, 6.228, 10.095], [4.456, 1.588, 6.435], [0.54, 6.647, 11.967], [0.91, 9.296, 12.097], [1.783, 9.351, 16.065], [5.454, 5.39, 9.781], [4.345, 9.874, 9.623], [4.641, 2.459, 11.595], [7.77, 0.897, 12.392], [0.028, 6.51, 5.704], [9.41, 9.396, 10.347], [10.154, 7.907, 7.857], [1.382, 7.893, 11.375], [5.563, 3.87, 5.43], [4.366, 4.037, 7.729], [2.399, 2.593, 17.817], [4.326, 9.26, 6.484], [7.028, 4.199, 6.132], [9.398, 4.938, 9.298], [1.064, 7.815, 16.159], [3.38, 8.829, 8.848], [7.637, 2.713, 6.34], [5.379, 9.016, 10.532], [10.271, 2.336, 15.162], [1.472, 2.885, 6.401], [2.673, 7.073, 14.017], [9.052, 8.391, 12.791], [6.1, 8.686, 11.923], [0.607, 7.782, 6.534], [3.721, 7.357, 12.879], [0.201, 0.11, 6.655], [9.815, 9.555, 11.991], [4.486, 5.893, 12.656], [2.634, 2.23, 16.265], [7.124, 1.84, 13.492], [3.455, 0.341, 10.566], [1.792, 2.91, 7.992], [9.182, 0.542, 6.344], [4.523, 4.915, 14.016], [8.561, 2.137, 9.636], [9.522, 5.233, 7.753], [8.3, 3.751, 9.59], [2.11, 2.618, 10.569], [10.381, 8.952, 9.089], [7.81, 1.194, 6.84], [5.103, 0.162, 6.876], [3.623, 8.076, 7.423], [0.383, 4.431, 9.763], [7.802, 1.618, 10.951], [5.194, 0.178, 8.484], [0.514, 9.245, 5.82], [6.644, 5.122, 7.427], [0.252, 3.848, 5.928], [9.777, 5.136, 6.166], [3.203, 1.74, 11.37], [4.523, 5.766, 15.377], [8.309, 4.967, 5.444], [0.282, 4.694, 19.982], [5.461, 8.501, 21.745], [5.462, 5.782, 21.561], [1.964, 7.036, 23.142], [1.963, 5.782, 21.561], [5.208, 9.961, 17.639], [2.253, 6.252, 15.792], [5.459, 1.781, 23.134], [5.855, 4.676, 17.713], [3.709, 0.488, 23.499], [6.593, 2.111, 19.268], [7.21, 9.618, 22.031], [0.211, 4.373, 22.048], [1.958, 3.256, 21.752], [5.364, 9.627, 15.531], [7.207, 2.928, 23.568], [8.958, 1.781, 23.137], [8.96, 3.259, 21.755], [8.306, 2.552, 16.831], [3.854, 8.342, 18.266], [6.518, 8.014, 15.864], [7.21, 8.182, 23.564], [1.954, 0.532, 21.547], [8.965, 5.787, 21.567], [8.957, 0.534, 21.548], [1.963, 8.503, 21.744], [3.717, 7.085, 19.848], [0.208, 2.927, 23.57], [5.459, 0.53, 21.546], [3.553, 8.705, 16.115], [3.71, 4.371, 22.041], [1.913, 0.399, 19.458], [0.53, 7.035, 19.002], [9.32, 5.968, 19.446], [3.712, 8.184, 23.563], [5.301, 5.761, 19.494], [7.382, 3.551, 18.261], [2.096, 5.638, 19.374], [2.936, 6.58, 17.637], [1.005, 4.742, 15.383], [5.461, 7.034, 23.143], [6.905, 9.997, 12.375], [3.804, 4.524, 19.945], [3.695, 9.817, 19.87], [7.207, 0.486, 23.503], [3.714, 5.739, 23.516], [5.962, 4.23, 13.646], [6.762, 9.711, 19.712], [3.535, 1.75, 18.763], [3.712, 9.619, 22.027], [7.285, 4.953, 19.884], [7.156, 10.441, 16.044], [7.212, 5.739, 23.521], [2.066, 9.509, 17.847], [8.962, 8.505, 21.753], [0.331, 9.724, 19.837], [7.223, 9.08, 17.837], [5.461, 3.255, 21.749], [0.219, 5.74, 23.524], [1.957, 1.781, 23.135], [7.877, 5.046, 15.321], [5.347, 0.661, 19.434], [9.058, 6.597, 12.002], [9.038, 4.792, 17.883], [0.212, 9.621, 22.029], [0.206, 0.486, 23.504], [8.964, 7.038, 23.149], [10.375, 8.834, 18.076], [7.21, 4.373, 22.046], [2.05, 10.182, 14.722], [3.708, 2.928, 23.564], [0.216, 8.184, 23.563], [3.047, 0.361, 13.886], [7.472, 4.579, 13.936], [9.333, 0.46, 12.627], [8.094, 4.962, 12.589], [6.857, 7.24, 11.8], [4.571, 0.473, 14.263], [4.942, 8.438, 13.138], [5.148, 2.225, 13.459], [2.165, 4.171, 17.968], [9.071, 0.809, 16.183], [0.228, 10.032, 16.387], [1.657, 2.779, 14.708], [8.633, 7.631, 18.272], [8.857, 10.194, 17.944], [1.068, 1.814, 18.405], [5.746, 7.315, 18.182], [9.564, 4.02, 16.027], [6.332, 6.125, 16.33], [6.226, 5.307, 11.496]]}, "structure_after_r2SCAN": {"cell_angstrom": [10.5, 10.5, 29.0], "elements": "Si O O Si O O O O O O O O O O Si O O O O Si O Si O Si O O O Si O O Si O Si Si O O O O O Si O O Si Si Si Si Si O O O O O O Si Si O O O Si Si Si Si O O O O O O Si Si O O O O O Hf O O Hf Hf O O O Hf Hf O Hf O Hf O O Hf O O O O O O O O O O Hf Hf O Hf O Hf Hf Hf O O Hf O O O O O O O O Hf O O O O O O Hf O O Hf O Hf Hf O Hf O Hf Hf Hf O O O Be Be O O O O O Sc O Sc O Sc O O O O Sc Sc Sc", "tags": "0110000011001011011111110101001001100110111010111110011011000011000001101222211212122212221112222212212111211111211122111211212112221111222121221111111111111111111", "positions_angstrom": [[5.218, 5.362, 8.195], [3.033, 7.795, 11.541], [10.196, 1.992, 9.556], [4.324, 3.213, 6.306], [1.137, 1.319, 6.122], [6.629, 0.207, 6.325], [0.399, 10.289, 8.276], [4.559, 6.758, 7.636], [3.617, 3.745, 13.933], [2.769, 1.434, 12.925], [2.836, 3.386, 5.664], [2.194, 7.564, 6.852], [1.088, 8.136, 9.812], [7.838, 1.337, 8.442], [1.033, 2.948, 9.452], [8.904, 6.231, 10.104], [4.456, 1.588, 6.435], [0.608, 6.7, 11.964], [0.966, 9.367, 12.053], [2.074, 9.276, 16.068], [5.471, 5.402, 9.778], [4.36, 9.862, 9.619], [4.695, 2.413, 11.53], [7.83, 0.936, 12.386], [0.028, 6.51, 5.704], [9.418, 9.376, 10.36], [10.154, 7.907, 7.857], [1.438, 7.95, 11.363], [5.563, 3.87, 5.43], [4.366, 4.037, 7.729], [2.731, 2.56, 17.783], [4.326, 9.26, 6.484], [7.028, 4.199, 6.132], [9.426, 4.942, 9.304], [1.353, 7.744, 16.206], [3.38, 8.829, 8.848], [7.637, 2.713, 6.34], [5.432, 9.034, 10.511], [10.492, 2.26, 15.159], [1.472, 2.885, 6.401], [2.827, 6.984, 14.045], [9.141, 8.446, 12.844], [6.168, 8.722, 11.898], [0.607, 7.782, 6.534], [3.806, 7.375, 12.873], [0.201, 0.11, 6.655], [9.868, 9.595, 11.992], [4.612, 5.941, 12.589], [2.898, 2.192, 16.217], [7.196, 1.898, 13.475], [3.453, 0.3, 10.567], [1.792, 2.91, 7.992], [9.182, 0.542, 6.344], [4.645, 4.944, 13.927], [8.568, 2.151, 9.623], [9.522, 5.233, 7.753], [8.312, 3.767, 9.59], [2.107, 2.567, 10.592], [10.381, 8.952, 9.089], [7.81, 1.194, 6.84], [5.103, 0.162, 6.876], [3.623, 8.076, 7.423], [0.407, 4.424, 9.771], [7.82, 1.635, 10.938], [5.194, 0.178, 8.484], [0.514, 9.245, 5.82], [6.644, 5.122, 7.427], [0.252, 3.848, 5.928], [9.777, 5.136, 6.166], [3.248, 1.706, 11.36], [4.707, 5.699, 15.346], [8.309, 4.967, 5.444], [0.625, 4.644, 19.968], [5.81, 8.475, 21.75], [5.811, 5.756, 21.565], [2.313, 7.01, 23.147], [2.312, 5.757, 21.565], [5.532, 9.925, 17.632], [2.485, 6.146, 15.837], [5.808, 1.755, 23.138], [6.132, 4.635, 17.736], [4.058, 0.462, 23.503], [6.909, 2.08, 19.287], [7.559, 9.593, 22.036], [0.56, 4.348, 22.053], [2.307, 3.23, 21.756], [5.641, 9.621, 15.529], [7.556, 2.902, 23.573], [9.306, 1.755, 23.141], [9.309, 3.233, 21.76], [8.545, 2.482, 16.834], [4.165, 8.314, 18.27], [6.708, 7.942, 15.798], [7.558, 8.157, 23.569], [2.303, 0.506, 21.552], [9.313, 5.761, 21.571], [9.306, 0.508, 21.552], [2.311, 8.477, 21.749], [4.04, 7.059, 19.85], [0.557, 2.902, 23.574], [5.808, 0.504, 21.551], [3.846, 8.691, 16.123], [4.059, 4.345, 22.045], [2.247, 0.373, 19.454], [0.84, 6.992, 19.026], [9.645, 5.896, 19.436], [4.061, 8.158, 23.568], [5.625, 5.739, 19.508], [7.67, 3.519, 18.265], [2.42, 5.604, 19.372], [3.233, 6.563, 17.642], [1.183, 4.672, 15.413], [5.81, 7.009, 23.148], [6.969, 10.031, 12.368], [4.14, 4.5, 19.948], [4.028, 9.792, 19.874], [7.556, 0.46, 23.508], [4.063, 5.714, 23.52], [6.065, 4.246, 13.521], [7.078, 9.661, 19.696], [3.879, 1.702, 18.7], [4.06, 9.593, 22.032], [7.62, 4.914, 19.886], [7.489, 10.338, 16.028], [7.56, 5.714, 23.526], [2.377, 9.47, 17.858], [9.31, 8.48, 21.758], [0.674, 9.699, 19.847], [7.532, 9.011, 17.827], [5.81, 3.229, 21.754], [0.568, 5.714, 23.528], [2.306, 1.755, 23.14], [7.988, 4.93, 15.298], [5.681, 0.614, 19.436], [9.131, 6.669, 12.004], [9.344, 4.732, 17.854], [0.561, 9.595, 22.034], [0.555, 0.46, 23.509], [9.312, 7.012, 23.154], [10.688, 8.785, 18.107], [7.559, 4.347, 22.05], [2.284, 10.014, 14.661], [4.057, 2.903, 23.569], [0.564, 8.158, 23.567], [3.259, 0.31, 13.91], [7.578, 4.515, 13.893], [9.397, 0.516, 12.591], [8.223, 5.019, 12.595], [6.958, 7.298, 11.76], [4.769, 0.477, 14.299], [5.026, 8.458, 13.108], [5.198, 2.234, 13.407], [2.535, 4.15, 17.927], [9.361, 0.735, 16.223], [0.536, 9.981, 16.417], [1.846, 2.755, 14.697], [8.941, 7.564, 18.278], [9.157, 10.131, 17.973], [1.409, 1.808, 18.424], [6.053, 7.274, 18.166], [9.746, 3.95, 15.983], [6.516, 6.066, 16.302], [6.366, 5.349, 11.441]]}, "run_times": ["melt and quench of 2 cells with the learned potential PET-MAD, 64 runs (163 atoms): 2,626 to 5,977 s each on 4 vCPUs (AMD EPYC, Intel Xeon).", "r²SCAN relaxation, 128 runs (163 atoms): 97 to 1,027 s each on 16 vCPUs (AMD EPYC, Intel Xeon).", "HSE06 single point, 4 runs (163 atoms): 608 to 987 s each on 16 vCPUs (AMD EPYC, Intel Xeon)."]}